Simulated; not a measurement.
{"property": "adsorption energy", "adsorbate": "SiH4", "adsorbate_name": "silane", "adsorbate_formula": "H4Si", "surface": "bare hexagonal La₂O₃(0001)", "series": ["Adsorption of the hydrides of Si, P, S and Cl on bare hexagonal La₂O₃(0001), changing the element", "Adsorption of the chlorosilanes on bare hexagonal La₂O₃(0001), changing the number of Cl", "Adsorption of the methylsilanes on bare hexagonal La₂O₃(0001), changing the number of methyl groups", "Adsorption of the dimethylaminosilanes on bare hexagonal La₂O₃(0001), changing the number of amino groups", "Adsorption of the compounds SiX4 on bare hexagonal La₂O₃(0001), changing the ligands", "Adsorption of the compounds MH4 on bare hexagonal La₂O₃(0001), changing the central atom M", "Adsorption of SiH4 on bare oxides, changing the oxide", "Adsorption of SiH4 on hexagonal La₂O₃(0001), changing how the surface is ended"], "definition": "The energy of the slab with one adsorbate, less those of the relaxed clean slab and the free adsorbate, so that a negative one means binding. It has no zero-point, thermal or spin–orbit term.", "method": "Plane-wave PAW DFT, with a dipole correction and Gaussian smearing of 0.01 eV, extrapolated to none. r²SCAN+rVV10 relaxed the slabs at a cutoff of 570 eV with the Γ point. rev-vdW-DF2, RPBE-D3, HSE06-D3 and ωB97M-V are self-consistent single points on those structures, at 510 eV (570 for ωB97M-V). D3 is the dftd3 library's, with zero damping for RPBE and Becke–Johnson damping for HSE06. The free adsorbate is in a box, at Γ. The DFT code's cutoffs are the middle of a smooth edge, and its single points have its search for lower electronic states. The slab's runs have no spin, and that with the adsorbate was tested for a magnetic state.", "slab": "The slab was cut from the bulk crystal, with 2 layers of five planes, of which the lowest is held. Its back is bare and relaxed. Its cell has 54 O and 36 La, and one adsorbate on one side, which is 0.83 per nm².", "search": "The learned potential PET-MAD with D3 proposed poses from 80 starts and 48 further moves. DFT took a few steps in 10 trials, and went on to relax 4. The search was for the whole molecule, and didn't look for its reactions, whose products may lie much lower. Starts were put in contact, so a barrier may lie between the gas and a structure here.", "known_errors": "Against 25 measured energies of small molecules on bare MgO, TiO₂ and ZnO, r²SCAN+rVV10 passed our check. It missed them by 0.12 eV on average (20% of their mean), always binding too strongly, and changes between like cases by 0.08 eV (23%). The other methods' errors in the energies were 9% in rev-vdW-DF2, 17% in RPBE-D3, 24% in HSE06-D3 and 19% in ωB97M-V. None of those adsorbates had Si, so this case counts as unchecked. In 76 adsorptions of molecules on silicon and, less often, its oxide and nitride, mostly weak ones, the mean differences from our values corrected to CCSD(T) were 8% (0.05 eV) for r²SCAN+rVV10, 10% for rev-vdW-DF2, 12% for ωB97M-V, 15% for RPBE-D3 and 17% for HSE06-D3. In 70 random cases, two searches that were at least as thorough as this one differed by over 0.05 eV in five (by up to 1.2 eV, or about 50%), and in a sixth only one of them found a minimum with the molecule whole. So a lower structure is missed in a few per cent or more. In 25 cases, 1.3 to 2 times the area moved the energy by 0.02 eV on average (1%), and 0.19 at most. In 27 cases on nine crystalline faces, a slab half as thick again moved it by 0.01 eV on average (1%) and 0.08 at most, but on rutile TiO₂(110) the thickness moved it by up to 0.3 eV (12%).", "adsorption_energy_eV": {"r²SCAN+rVV10": -0.57, "rev-vdW-DF2": -0.35, "RPBE-D3": -0.16, "HSE06-D3": -0.8, "ωB97M-V": -0.56}, "agreement": "The 5 functionals agree on the sign. They span 0.64 eV, or 112% of r²SCAN+rVV10's value.", "in_r²SCAN+rVV10": {"geometry": {"about": "A bond here is a distance within 0.4 Å of the sum of two covalent radii, or 0.3 Å with H.", "binding": "Its Si is bonded to 1 O of the surface; 3 of its H are each bonded to 1 La of the surface.", "bonds_to_the_surface": {"adsorbate Si (which had bonds to 4 H) to surface O (which had bonds to 3 La)": {"ang": [1.81], "bond_index_ICOBI": [0.45]}, "adsorbate H (which had bonds to 1 Si) to surface La (which had bonds to 6 O)": {"ang": [2.56, 2.56, 2.56], "bond_index_ICOBI": [0.13, 0.13, 0.13]}}, "height_of_its_lowest_Si_over_the_outermost_O_ang": 1.89, "its_most_changed_bonds_free_and_adsorbed_ang": {"Si–H": [[1.481, 1.541], [1.481, 1.541], [1.481, 1.541], [1.481, 1.521]]}, "largest_move_in_the_slab_but_for_H_ang": {"La": 0.08}, "shortest_distance_to_its_periodic_images_ang": 9.12}, "parts_of_the_energy_eV": {"straining_the_slab": 0.21, "straining_the_adsorbate": 0.86, "joining_the_two_in_those_shapes": -1.64}, "rVV10's_term_within_the_whole_eV": -0.21, "bader_charges_e": {"net_on_the_adsorbate's_atoms": 0.05, "at_its_closest_bonds_before_and_after": {"adsorbate Si (which had bonds to 4 H)": [2.77, 2.91], "surface O (which had bonds to 3 La)": [-1.38, -1.53], "adsorbate H (which had bonds to 1 Si)": [-0.69, -0.72], "surface La (which had bonds to 6 O)": [2.09, 2.09]}}, "dipole_of_the_free_adsorbate_debye": 0.0, "shift_of_the_vacuum_level_on_adsorption_eV": 0.79, "vibrations": {"about": "Harmonic and unscaled. The slab is fixed but for atoms bonded to the adsorbate (unless 6.5 or more times as heavy as their partner), so some modes are partly the slab's. The zero-point change is with all of it fixed. The adsorbed list has only modes with over 12% of their kinetic energy on the adsorbate, so it may lack the Si–O stretching against the surface, in which mostly the slab's lighter atom moves. Modes against the surface are rough, and those under 100 cm⁻¹ aren't listed.", "free_per_cm": [2243, 2243, 2242, 2233, 977, 977, 908, 907, 907], "adsorbed_per_cm": [2023, 1899, 1899, 1845, 1247, 1246, 1160, 829, 829, 478, 473, 470, 328, 328, 279, 193, 136, 135], "change_of_zero_point_energy_on_adsorption_eV": 0.06}, "other_relaxed_structures": [{"binding": "Its Si is bonded to 1 O of the surface; 2 of its H are each bonded to 1 La of the surface.", "closest_bonds": ["adsorbate Si (which had bonds to 4 H) to surface O (which had bonds to 3 La), 1.70 Å", "adsorbate H (which had bonds to 1 Si) to surface La (which had bonds to 6 O), 2.40 Å"], "energy_from_the_same_zero_eV": -0.49}, {"binding": "Its Si is bonded to 1 O of the surface; 1 of its H is bonded to 1 La of the surface.", "closest_bonds": ["adsorbate Si (which had bonds to 4 H) to surface O (which had bonds to 3 La), 1.69 Å", "adsorbate H (which had bonds to 1 Si) to surface La (which had bonds to 6 O), 2.60 Å"], "energy_from_the_same_zero_eV": -0.36}], "structure": {"about": "In Å, from the slab's nearest atom, with z along the outward normal.", "cell_ang": [[11.786, 0.0, 0.0], [-5.893, 10.207, 0.0], [0.0, 0.0, 27.0]], "adsorbate": ["Si 0.00 0.00 1.81", "H 0.00 1.54 1.77", "H -1.33 -0.77 1.77", "H 0.00 0.00 3.33", "H 1.34 -0.77 1.77"], "nearest_atoms_of_the_slab": ["O 0.00 0.00 0.00", "La -2.04 -1.18 -0.65", "La 2.04 -1.17 -0.65", "La 0.00 2.35 -0.65", "O 3.95 0.00 -0.08", "O -1.97 -3.42 -0.08", "O -1.98 3.42 -0.08", "O 1.98 3.42 -0.09", "O 1.97 -3.42 -0.09", "O -3.95 0.00 -0.09"]}}, "orbital_levels_from_the_vacuum_eV": {"about": "A thin slab's edges differ from a thick crystal's, and may be those of either face. An empty level within 1.2 eV of the vacuum is left out.", "r²SCAN+rVV10": {"clean_slab_over_the_whole_zone": {"highest_filled": -5.74, "lowest_empty": -1.34}, "free_adsorbate": {"highest_filled": -8.83}, "clean_slab_on_the_mesh": {"highest_filled": -5.81, "lowest_empty": -1.34}, "with_the_adsorbate_on_the_mesh": {"highest_filled": -6.01, "lowest_empty": -2.14, "shares_of_those_on_the_adsorbate": [0.75, 0.01]}}, "HSE06": {"clean_slab_over_the_whole_zone": {"highest_filled": -6.36}, "free_adsorbate": {"highest_filled": -9.45}, "clean_slab_on_the_mesh": {"highest_filled": -6.44}, "with_the_adsorbate_on_the_mesh": {"highest_filled": -6.53, "lowest_empty": -1.81, "shares_of_those_on_the_adsorbate": [0.76, 0.01]}}}, "runs_below": "They are those on the slab with its adsorbate, and any that ran out of memory. The references' had like inputs, and are left out with their warnings. The first steps were stopped after six on purpose, which the DFT code can call a failure.", "run_times": ["search for poses with the learned potential PET-MAD-S 1.6.0 and D3 (95 atoms): 661 s on 16 vCPUs (Intel Xeon).", "r²SCAN+rVV10 first steps from several poses in the DFT code, 3 runs (95 atoms): 230 to 572 s each on 8 vCPUs (AMD EPYC, Intel Xeon).", "r²SCAN+rVV10 relaxation, 2 runs (95 atoms): 91 to 170 s each on 8 vCPUs (AMD EPYC).", "r²SCAN+rVV10 forces at displaced structures, for vibrations, in the DFT code (95 atoms): 1,407 s on 8 vCPUs (AMD EPYC).", "r²SCAN+rVV10 single point, 3 runs (95 atoms): 171 to 389 s each on 8 vCPUs (AMD EPYC, Intel Xeon).", "rev-vdW-DF2 and RPBE single points (95 atoms): 64 s on 8 vCPUs (AMD EPYC).", "HSE06 single point (95 atoms): 13 s on one H200.", "ωB97M-V single point (95 atoms): 26 s on one H200."]}